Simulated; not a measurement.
{"formula": "Tl3Bi2NpSe6", "space_group": "C2/m", "property": "magnetic ground state among collinear orders", "method": {"name": "r²SCAN+rVV10", "program": "dft", "known_error": "On compounds of Ce, Yb and the actinides in our tests, it told rightly whether a magnet has a net moment or is an antiferromagnet in 29 of 41, and gave moments to 30 of 43 that have no magnetic order."}, "notes": ["The moments are spins alone, and a site's is that within a sphere whose radius is about 0.4 of its atom's shortest bond.", "The values with spin–orbit coupling rest on a further run, with no atom moved and the spins started along c. All the others leave it out. A small change in an actinide's spin doesn't show that the coupling matters little.", "A partly filled 5f shell has several states in r²SCAN, and a calculation can end in one that is up to 0.1 eV per atom above the lowest, with another gap and another ranking of the magnetic orders.", "The moments on neptunium are the spins alone, without the orbital moment, which opposes the spin and is usually as large or larger. The real moments on neptunium, and their order, may be quite different, or they may vanish.", "r²SCAN puts the filled 5f levels of neptunium too high and the empty ones too low, so the real gap may be much wider than r²SCAN's.", "The ground state's band edges weren't searched for again with spin–orbit coupling, so its gap with that may be too wide. The ground state's two gaps alone don't show whether spin–orbit coupling has inverted the bands.", "With spin–orbit coupling a gap in r²SCAN+rVV10 is usually too narrow, unless the bands are inverted, so it needn't be nearer the real one than the gap without."], "caution": "Some of these results are doubtful; see the notes after them.", "values": {"magnetic_order": "antiferromagnetic", "kind_of_order_is_decided_in_this_method": false, "net_moment_μB_per_formula_unit": 0.0, "site_moments_μB": {"Np": [3.72, -3.72]}, "with_spin_orbit": {"sizes_of_spin_moments_μB": {"Np": 3.54}}, "without_it_on_the_same_k_points": {"sizes_of_spin_moments_μB": {"Np": 3.72}}, "list_of_orders": [{"order": "the ground state's order (spins opposed in 2/3 of the Np–Np pairs at 7.36 Å and none at 8.00 Å)", "energy_meV_per_magnetic_atom": -2.2}, {"order": "spins opposed in 2/3 of the Np–Np pairs at 7.36 Å and all at 8.00 Å", "energy_meV_per_magnetic_atom": -2.1}, {"order": "spins opposed in none of the Np–Np pairs at 7.36 Å and all at 8.00 Å", "energy_meV_per_magnetic_atom": -1.7}, {"order": "parallel spins", "energy_meV_per_magnetic_atom": 0}]}, "structure": {"cell": {"a": 7.354, "b": 12.735, "c": 8.007, "beta": 107.86}, "sites": [["Tl", "2a", 0, 0, 0], ["Tl", "4g", 0, 0.334, 0], ["Bi", "4h", 0, 0.1664, 0.5], ["Np", "2d", 0, 0.5, 0.5], ["Se", "4i", 0.2394, 0, 0.7149], ["Se", "8j", 0.2385, 0.3338, 0.7167]], "relaxed_in": "r²SCAN+rVV10", "starting_structure": "a calculated one from the Alexandria database"}, "ground_state": {"method": "r²SCAN+rVV10", "program": "dft", "energy_above_hull_meV_per_atom": 3}, "notes_on_the_results": {"notes": ["By their coarse meshes of k-points, the list's energies can be several meV off.", "The magnetic order is undecided, since the orders that were compared may have ended in different structures or states. The values are for the one that ends lowest. Spins are opposed in 2/3 of the Np–Np pairs at 7.35 Å and in none at 8.01 Å. The spins form alternating (110) layers, 6.1 Å apart. With its spins parallel, the net moment is 4.00 μB per formula unit, which counts the spin outside the spheres too.", "This is the lowest state found from six collinear starts. The list's distances and energies, per Np, are from rougher runs with fewer k-points, on the structure relaxed from parallel spins. With the two compared states relaxed and with the full k-points, this state lies 21 meV per Np below parallel spins.", "The spins lie far apart for so large a coupling. So the final difference probably comes from a distortion or a state that only one of the orders reached."]}}